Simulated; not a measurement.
{"formula": "C11H8O4", "space_group": "P-1", "property": "electric field gradients and quadrupole couplings", "method": {"name": "r²SCAN+rVV10", "program": "dft", "known_error": "In our tests on 74 crystals, 83 quadrupole couplings of various elements lay typically 10% from the measured ones, and within 25% four times in five, though small ones can be far off."}, "notes": ["The gradients are for atoms at rest. Vzz is the tensor's principal value of largest size. A coupling is the size of eQVzz/h, for the isotope's tabulated quadrupole moment Q (Stone, IAEA, INDC(NDS)-0833, 2021). A site's number counts its element's sites in the structure's order.", "Our tests had no ²H. Where water or a CH₃, NH₃ or NH₄ group turns, a measured coupling is an average, and can be far smaller.", "The remaining notes are on the crystal's structure and ground state.", "In a crystal of molecules, the gap in r²SCAN+rVV10 was typically 35 to 45% narrower than by G₀W₀ in our tests."], "caution": "Some of these results are doubtful; see the notes after them.", "structure": {"cell": {"a": 3.776, "b": 9.553, "c": 12.932, "alpha": 110.91, "beta": 91.16, "gamma": 93.71}, "sites": [["C", "2i", 0.0055, 0.1616, 0.2601], ["C", "2i", 0.0405, 0.7816, 0.5295], ["C", "2i", 0.124, 0.8767, 0.6473], ["C", "2i", 0.2433, 0.4372, 0.6011], ["C", "2i", 0.2945, 0.661, 0.0937], ["C", "2i", 0.313, 0.0678, 0.8639], ["C", "2i", 0.3314, 0.0068, 0.6664], ["C", "2i", 0.3687, 0.7549, 0.202], ["C", "2i", 0.3943, 0.1601, 0.9732], ["C", "2i", 0.4105, 0.7042, 0.0066], ["C", "2i", 0.4294, 0.1074, 0.775], ["H", "2i", 0.0006, 0.481, 0.6397], ["H", "2i", 0.1423, 0.5546, 0.0766], ["H", "2i", 0.2714, 0.7268, 0.271], ["H", "2i", 0.2983, 0.1276, 0.0402], ["H", "2i", 0.3482, 0.6315, 0.9212], ["H", "2i", 0.364, 0.3722, 0.6446], ["H", "2i", 0.4263, 0.5289, 0.5997], ["H", "2i", 0.4211, 0.0347, 0.5965], ["O", "2i", 0.1122, 0.9374, 0.845], ["O", "2i", 0.1555, 0.8157, 0.4536], ["O", "2i", 0.1665, 0.343, 0.4863], ["O", "2i", 0.2057, 0.2662, 0.2616]], "relaxed_in": "r²SCAN+rVV10", "starting_structure": "a measured one from the Crystallography Open Database"}, "values": {"sites": {"C1": {"Vzz_1e21_V_per_m2": -3.68, "asymmetry": 0.3}, "C2": {"Vzz_1e21_V_per_m2": 3.08, "asymmetry": 0.94}, "C3": {"Vzz_1e21_V_per_m2": -1.34, "asymmetry": 0.37}, "C4": {"Vzz_1e21_V_per_m2": 5.3, "asymmetry": 0.07}, "C5": {"Vzz_1e21_V_per_m2": 2.65, "asymmetry": 0.15}, "C6": {"Vzz_1e21_V_per_m2": -3.96, "asymmetry": 0.23}, "C7": {"Vzz_1e21_V_per_m2": 5.01, "asymmetry": 0.15}, "C8": {"Vzz_1e21_V_per_m2": 3.35, "asymmetry": 0.27}, "C9": {"Vzz_1e21_V_per_m2": 2.53, "asymmetry": 0.32}, "C10": {"Vzz_1e21_V_per_m2": 3.5, "asymmetry": 0.05}, "C11": {"Vzz_1e21_V_per_m2": 2.04, "asymmetry": 0.23}, "H1": {"Vzz_1e21_V_per_m2": 2.74, "asymmetry": 0.1, "isotope": "2H", "quadrupole_coupling_size_MHz": 0.19, "highest_NQR_line_MHz": 0.147}, "H2": {"Vzz_1e21_V_per_m2": 2.93, "asymmetry": 0.07, "isotope": "2H", "quadrupole_coupling_size_MHz": 0.202, "highest_NQR_line_MHz": 0.155}, "H3": {"Vzz_1e21_V_per_m2": 2.76, "asymmetry": 0.05, "isotope": "2H", "quadrupole_coupling_size_MHz": 0.191, "highest_NQR_line_MHz": 0.146}, "H4": {"Vzz_1e21_V_per_m2": 2.84, "asymmetry": 0.06, "isotope": "2H", "quadrupole_coupling_size_MHz": 0.196, "highest_NQR_line_MHz": 0.15}, "H5": {"Vzz_1e21_V_per_m2": 2.85, "asymmetry": 0.05, "isotope": "2H", "quadrupole_coupling_size_MHz": 0.197, "highest_NQR_line_MHz": 0.15}, "H6": {"Vzz_1e21_V_per_m2": 2.78, "asymmetry": 0.09, "isotope": "2H", "quadrupole_coupling_size_MHz": 0.192, "highest_NQR_line_MHz": 0.149}, "H7": {"Vzz_1e21_V_per_m2": 2.7, "asymmetry": 0.08, "isotope": "2H", "quadrupole_coupling_size_MHz": 0.186, "highest_NQR_line_MHz": 0.144}, "H8": {"Vzz_1e21_V_per_m2": 2.71, "asymmetry": 0.02, "isotope": "2H", "quadrupole_coupling_size_MHz": 0.187, "highest_NQR_line_MHz": 0.141}, "O1": {"Vzz_1e21_V_per_m2": 15.2, "asymmetry": 0.12, "Vzz_axis": "at 27° to its shortest bond (to C)", "isotope": "17O", "quadrupole_coupling_size_MHz": 9.41, "highest_NQR_line_MHz": 2.82}, "O2": {"Vzz_1e21_V_per_m2": -14.3, "asymmetry": 0.13, "Vzz_axis": "at 90° to its shortest bond (to C)", "isotope": "17O", "quadrupole_coupling_size_MHz": 8.85, "highest_NQR_line_MHz": 2.65}, "O3": {"Vzz_1e21_V_per_m2": 15.4, "asymmetry": 0.29, "Vzz_axis": "at 34° to its shortest bond (to C)", "isotope": "17O", "quadrupole_coupling_size_MHz": 9.51, "highest_NQR_line_MHz": 2.81}, "O4": {"Vzz_1e21_V_per_m2": -14.7, "asymmetry": 0.07, "Vzz_axis": "at 90° to its shortest bond (to C)", "isotope": "17O", "quadrupole_coupling_size_MHz": 9.07, "highest_NQR_line_MHz": 2.72}}}, "ground_state": {"method": "r²SCAN+rVV10", "program": "dft", "energy_above_hull_meV_per_atom": 243, "magnetic_order": "none"}, "notes_on_the_results": {"notes": ["By Löwdin's projections, O1's p orbital along the axis of Vzz holds 1.27 electrons, and the two across it 1.70 each on average; O3's p orbital along the axis of Vzz holds 1.27 electrons, and the two across it 1.70 each on average; O4's p orbital along the axis of Vzz holds 1.80 electrons, and the two across it 1.47 each on average. These counts move charge from anions to cations, so they compare only between sites with like neighbours, and to about 0.03 electron. In our tests such counts followed large changes of a gradient, but not always those of about 10%.", "Where the asymmetry is near 1, Vzz's sign and axis say little.", "The remaining notes are on the crystal's structure and ground state.", "Its volume ends 6% smaller than in the measured structure from which it began. The calculation leaves out thermal and zero-point expansion."]}, "run_times": {"this_property": ["r²SCAN+rVV10 single point with electric field gradients (46 atoms, 108 k-points): 24 s on 16 vCPUs (AMD EPYC).", "r²SCAN+rVV10 single point (46 atoms, 108 k-points): 36 s on 16 vCPUs (AMD EPYC).", "Together these used 16 vCPU-minutes."]}}